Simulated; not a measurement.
{"formula": "CsBi2", "space_group": "Fd-3m", "property": "the elastic constants, and the bulk, shear and Young's moduli, in a hybrid", "method": {"name": "small strains in a hybrid, starting from the crystal as relaxed in r²SCANh", "program": "dft", "run_in": "r²SCANh", "as_run": ["The DFT code strained the relaxed crystal in r²SCANh. Its stresses are corrected for a coarse k-mesh by runs of r²SCAN. r²SCAN has next to no gap there, so a second coarse mesh checks that correction. With unscreened exchange a metal's shear constants may be further off."], "in_general": "The crystal is strained slightly along each independent direction, in the hybrid that relaxed it and its own magnetic order. Each cell's atoms are relaxed on a coarse k-mesh, and r²SCAN's change of stress on a fine one corrects for that, except in a magnetic or correlated insulator, or where a strain nearly closes r²SCAN's gap. The moduli are Hill's means at 0 K. The DFT code relaxes the crystal and each strained cell's atoms, and gives the stresses. Our own scripts combine them and fit the constants.", "caveats": ["Those differ slightly, which adds to the error of any difference between the runs, and can by itself fail a check."]}, "caution": "Some of these results are doubtful; see the notes after them.", "structure": {"origin_choice": 2, "cell": {"a": 9.774}, "sites": [["Cs", "8a", 0.125, 0.125, 0.125], ["Bi", "16d", 0.5, 0.5, 0.5]], "relaxed_in": "r²SCANh", "starting_structure": "a calculated one from the Materials Project"}, "values": {"bulk_modulus_in_GPa": 30, "shear_modulus_in_GPa": 10, "Young's_modulus_in_GPa": 27}, "notes_on_the_results": {"notes": ["The DFT code strained the relaxed crystal in r²SCANh. Its stresses are corrected for a coarse k-mesh by runs of r²SCAN. r²SCAN has next to no gap there, so a second coarse mesh checks that correction. With unscreened exchange a metal's shear constants may be further off.", "Elastic constants in GPa (atoms relaxed under strains of about 2%): C₁₁ = 47.4, C₁₂ = 21.1, C₄₄ = 8.6.", "A polycrystal, by Hill's mean: bulk modulus 29.9 GPa, shear modulus 10.2 GPa, Young's modulus 27.4 GPa, Poisson's ratio 0.35.", "With 125 k-points on the coarse mesh in place of 64, the bulk and shear moduli are 29.7 and 7.8 GPa, and single strains' stiffnesses move by up to 27%.", "Held at r²SCANh's lattice and not its own, and with its atoms relaxed, r²SCAN gives a bulk modulus of 30.0 GPa and a shear modulus of 11.1 GPa."], "on_the_method": {"caveats": ["With 125 k-points on the coarse mesh in place of 64, the bulk and shear moduli are 29.7 and 7.8 GPa, and single strains' stiffnesses move by up to 27%."]}}, "run_times": {"this_calculation": ["r²SCAN relaxation in a fixed cell for the elastic constants, 3 runs (6 atoms, 10×10×10 k-mesh): from 9 s (1 step) to 23 s (3 steps) on 16 vCPUs (AMD EPYC), summing to 52 s.", "r²SCANh relaxation in a fixed cell for the elastic constants, 2 runs (6 atoms, 4×4×4 k-mesh): 59 s (1 step) and 1.8 min (2 steps) on 16 vCPUs (AMD EPYC).", "r²SCAN single point for the elastic constants, 4 runs (6 atoms): from 5 s (4×4×4 k-mesh) to 5 s (5×5×5 k-mesh) on 4 vCPUs (AMD EPYC), summing to 20 s.", "r²SCAN single point for the elastic constants, 2 runs (6 atoms, 10×10×10 k-mesh): 9 to 14 s each on 16 vCPUs.", "r²SCANh single point for the elastic constants, 2 runs (6 atoms, 5×5×5 k-mesh): 65 to 97 s each on 16 vCPUs.", "Together these used 1.8 vCPU-hours."]}}